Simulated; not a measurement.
{"formula": "Cs2SnSe2S", "space_group": "C2/m", "property": "vacancy", "of": {"defect": "Sn vacancy", "charge": 0}, "method": {"name": "r²SCAN+rVV10 supercell, relaxed in a fixed cell", "program": "dft", "known_error": "In 25 pure metals the vacancy's energy was 0.3 eV from the measured one on average and up to 1.1 eV off, and five vacancies other than O's in compounds with a gap were 0.2 to 1.1 eV too low; no alloy or metallic compound was checked, and of magnetic compounds only two oxides, whose O vacancies were 0.3 and 0.9 eV too high."}, "notes": ["It is in a supercell of 60 atoms that repeats every 10.5 Å.", "In the compound the chemical potential of Sn is at most its element's, and wherever it is lower, the vacancy costs less by as much.", "Only the neutral defect was calculated, though in a crystal with a gap a charged one may cost less.", "The values leave out spin–orbit coupling.", "The remaining notes are on the crystal's structure and ground state.", "The gap in r²SCAN+rVV10 is typically 20 to 30% too narrow, by our tests."], "caution": "Some of these results are doubtful; see the notes after them.", "structure": {"cell": {"a": 14.584, "b": 7.39, "c": 10.487, "beta": 125.62}, "sites": [["Cs", "4i", 0.0826, 0, 0.3541], ["Cs", "4i", 0.297, 0, 0.1773], ["Sn", "4i", 0.3818, 0, 0.8129], ["Se", "4i", 0.1953, 0, 0.7662], ["Se", "4i", 0.3925, 0, 0.5868], ["S", "4g", 0, 0.254, 0]], "relaxed_in": "r²SCAN+rVV10", "starting_structure": "a calculated one, made by putting other elements into a structure from the Materials Project or the Crystallography Open Database and relaxing it with the learned potential PET-OMat"}, "values": {"formation_energy_with_its_atom_put_in_its_element_eV": 2.54, "element_as": "grey Sn (space group Fd-3m)", "change_of_net_moment_muB": 0.0}, "ground_state": {"method": "r²SCAN+rVV10", "program": "dft", "energy_above_hull_meV_per_atom": 0, "magnetic_order": "none"}, "notes_on_the_results": {"notes": ["With no atom moved, it would take 7.29 eV in a run without spin, and perhaps far less with spin.", "Relaxing moves the nearest atoms: 2 Se by up to 1.66 Å inwards; 2 S by between 0.31 Å inwards and 0.48 Å outwards. That counts only the distance from the site, and the whole move is up to 2.29 Å. The distances that shorten by 0.4 Å or more, to under 3.6 Å, are 1 Se–Se from 4.26 to 2.34 Å and 1 S–Se from 4.08 to 2.21 Å.", "The crystal's gap in r²SCAN+rVV10 is 2.39 eV, and the vacancy leaves 2.0 electrons in it, about 0.6 eV above the valence band. Further filled levels lie up to about 0.1 eV above the valence band.", "A learned potential (PET-OMat) gave DFT its first guess. It also pushed the atoms around this vacancy to look for other minima, and the lowest that it reached in that way led DFT to a higher form. Nine further starting structures for DFT had a new bond or two between the vacancy's anions, or one anion moved into the empty site. One of the second kind gave the lowest form. Also relaxed: the same site from a pushed guess, 0.03 eV higher (its largest move is Se's 1.80 Å, its shortest new contact is S–Se at 2.22 Å and its highest filled level lies about 0.6 eV above the valence band); the same site from a starting structure with bonded anions, 0.49 eV higher (its largest move is S's 1.67 Å, its shortest new contact is S–Se at 2.21 Å and its highest filled level lies about 0.4 eV above the valence band); the same site from its first guess, 0.64 eV higher (its largest move is Se's 2.95 Å, its shortest new contact is Se–Se at 2.34 Å and its highest filled level lies about 0.8 eV above the valence band); the same site from a starting structure with bonded anions, 0.81 eV higher; the same site from a starting structure with an anion in the empty site, 1.30 eV higher; the same site from a starting structure with bonded anions, 1.60 eV higher."]}, "run_times": {"this_property": ["The learned potential PET-OMat, relaxations of a supercell with a vacancy (59 atoms, 1 defect position): 55 s on 16 vCPUs (AMD EPYC).", "r²SCAN+rVV10 relaxation in a fixed cell, 13 runs (6 k-points): from 68 s (59 atoms, 7 steps) to 5.0 min (59 atoms, 14 steps) on 16 vCPUs, summing to 28 min.", "r²SCAN+rVV10 single point, 27 runs (59 atoms): from 34 s to 2.8 min (both of those: 6 k-points, spin-polarised) on 16 vCPUs, summing to 38 min.", "r²SCAN+rVV10 single point, 2 runs (12 atoms): 17 s (30 k-points) and 21 s (45 k-points) on 4 vCPUs (Intel Xeon).", "Together these used 18 vCPU-hours.", "Its runs, timed or not, include those on the perfect crystal, but not any shared ones behind its element's energy."]}}